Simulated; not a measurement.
{"formula": "CaAgTaS4", "space_group": "Cmcm", "property": "band gap", "method": {"name": "HSE06, without phonons or spin–orbit coupling, but for the values that name the coupling", "program": "dft", "known_error": "In our tests on nine compounds of Cu with an early transition metal, HSE06 was usually too wide, by 0.3 eV on average, and in two such oxides of Ag it was within 0.25."}, "notes": ["HSE06's band edges were sought on its k-mesh, at points where the ground state's bands lie at or near their edges, and where its own levels pointed to a narrower gap. So a place that symmetry doesn't fix is usually taken from those bands, and is only rough.", "The change that spin–orbit coupling makes to the gap is from HSE06 made self-consistent with it.", "Coordinates of k are in the reciprocal axes of the conventional cell."], "values": {"band_gap_eV": 2.76, "gap_type": "indirect", "valence_top_at": "Γ", "conduction_bottom_at": "near k = (0, 0.41, 0)", "least_direct_gap_eV": 2.84, "least_direct_gap_at": "near k = (0, 0.16, 0)", "band_gap_with_spin_orbit_eV": 2.76, "least_direct_gap_with_spin_orbit_eV": 2.83}, "structure": {"cell": {"a": 7.614, "b": 11.289, "c": 8.081}, "sites": [["Ag", "4c", 0, 0.3631, 0.25], ["Ca", "4a", 0, 0, 0], ["Ta", "4c", 0, 0.6385, 0.25], ["S", "8f", 0, 0.2487, 0.521], ["S", "8g", 0.2473, 0.5191, 0.25]], "relaxed_in": "r²SCAN+rVV10", "starting_structure": "a calculated one from the Alexandria database"}, "ground_state": {"method": "r²SCAN+rVV10", "program": "dft", "energy_above_hull_meV_per_atom": 78, "band_gap_eV": 2.09, "band_gap_with_spin_orbit_eV": 2.09, "magnetic_order": "none"}, "notes_on_the_results": {"notes": ["At their nearest, the two edges' k-points lie 0.23 Å⁻¹ apart."]}, "run_times": {"this_property": ["HSE06 single point with band energies, 2 runs (14 atoms): 21 s (16 k-points, bands at 2 k-points) and 32 s (36 k-points, bands at 5 k-points) on 16 vCPUs (AMD EPYC).", "HSE06+SOC single point with band energies (14 atoms, 16 k-points, bands at 2 k-points): 69 s on 32 vCPUs (AMD EPYC).", "Together these used 51 vCPU-minutes."]}}